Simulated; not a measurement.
{"material": "amorphous SiO₂/largely crystalline HfO₂ with an oxide layer of 75% Ac and 25% Eu", "family": "dipole layers between amorphous silica and largely crystalline hafnia", "design": {"dopant": "Eu", "codopant": "Ac", "share": 75}, "added_cations_1e14_per_cm2": {"Ac": 5.44, "Eu": 1.81}, "method": "Learned potentials made this structure. NEP89 quenched the two films, and PET-MAD relaxed them, and then, with every mass set to 25 u, melted the middle of the stack at 5000 K, held it at 3200 K for 4.5 ps, cooled it to 1400 K in 9 ps and then to 100 K, and relaxed it. r²SCAN in VASP at 420 eV (PAW, Γ point, dipole correction) then relaxed it for up to 12 steps, towards 0.12 eV/Å. Atoms tagged 0 stayed where the potentials put them, and those tagged 2 moved as one body. A threshold shift is the vacuum step of a blank, which is the same stack with a layer of HfO₂, less this stack's. The learned potential is poor for open 4f shells, so it melted Y in place of Eu, and only the DFT relaxation tells the two apart. There Eu is trivalent, with its 4f electrons held in the core, so their levels are left out of the gap. Our DFT code has no PAW file of Eu, Gd or Yb with 4f in the core, so VASP calculated these cells. The undoped ones are our DFT code's.", "check_against_measurements": "This method missed its check: for six elements, differences between mean shifts were 0.32 V off, where 0.25 was allowed and predicting no change gives 0.44. That supports a large change's direction, and not its size. The other quantities are unchecked. No measured shift was compared for Ac. No measured shift was compared for Eu.", "limits": "There is no silicon channel, gate metal or fixed charge, and the layer was put at the interface by hand. The potentials have no explicit long-range electrostatics. PET-MAD's energies favour large dipoles more than r²SCAN's do, so it probably exaggerates differences between layers. The slab's free faces can set its gap. The melt's height is fixed by an assumed volume for each oxide, which the added thickness mostly repeats.", "note": "This is one small glass. Its step scatters from glass to glass by 0.6 to 1.2 V, depending on the layer, so only the mean of many is a prediction. A state's shares are of its weight inside VASP's PAW spheres, and another division would give other shares.", "zero_of_the_shifts": "The blank only adds HfO₂ to HfO₂, which should shift nothing, yet its vacuum step lies 0.26 ± 0.05 V from that of the stack with no layer, for an unknown cause. So the zero of these shifts is unsure by about that much, and those from the blank were mostly more negative than the measured ones.", "threshold_shift_of_all_cells_V": {"mean": -0.591, "standard_error": 0.068, "cells": 127, "mean_from_the_stack_with_no_layer": -0.326}, "r2SCAN": {"vacuum_step_hafnia_less_silica_eV": -0.585, "slab_gap_eV": 4.223, "highest_filled_state_shares": {"O": 0.9, "Si": 0.0, "Hf": 0.06, "Ac": 0.02, "Eu": 0.02}, "lowest_empty_state_shares": {"O": 0.16, "Si": 0.0, "Hf": 0.83, "Ac": 0.01, "Eu": 0.01}, "threshold_shift_V": -0.975, "largest_force_left_eV_per_angstrom": 0.227, "dopants": {"Ac": {"effective_coordination_number": 5.99, "oxygen_bond_angstrom": 2.544, "share_of_its_oxygens_on_Si": 0.38, "share_of_its_oxygens_on_Hf": 0.66}, "Eu": {"effective_coordination_number": 5.2, "oxygen_bond_angstrom": 2.265, "share_of_its_oxygens_on_Si": 0.4, "share_of_its_oxygens_on_Hf": 0.6}}, "Si_O_Si_bridges": 41, "oxygens_on_one_Si": 14, "O_O_bonds": 0}, "structure_from_the_learned_potentials": {"cell_angstrom": [10.5, 10.5, 30.0], "elements": "O O Si O O O O Si Si O O Si O O O Si O O Si Si Si O O Si O O O Si O O Si Si O O O O O Si Si O O O Si Si O O Si O O Si O O O O O O O O O Si O Si Si O O O O Si Si O O Si O Hf O Hf O Hf Hf O O Hf Hf O O O O Hf O O O O O O O Hf O Hf O Hf O Hf O O Hf O O Hf O O O Hf O Hf O O O O O Hf O O O Hf O O O O Hf Hf O Hf Hf Hf O O O Hf O O O O O Hf O O O Ac O Eu Ac O O Eu O Ac Ac O Ac O O O Ac O", "tags": "01110100010100111001001000001100110001001010111011101010000110101111011111221112112122221122211211111212211122222222111112111212122112122221122211111111111111111111", "positions_angstrom": [[2.293, 9.936, 7.414], [7.818, 0.685, 10.265], [4.868, 6.609, 14.702], [3.021, 5.511, 11.065], [10.026, 10.475, 7.619], [9.679, 6.5, 12.568], [7.614, 9.796, 6.31], [3.198, 8.731, 6.82], [0.568, 2.601, 8.887], [1.909, 2.097, 15.62], [9.346, 1.275, 5.522], [5.37, 0.705, 12.323], [1.461, 1.271, 8.895], [9.196, 4.045, 5.654], [5.057, 4.606, 12.452], [6.538, 5.875, 9.975], [5.198, 8.044, 15.409], [6.15, 9.936, 8.466], [1.002, 10.329, 8.314], [5.332, 3.481, 11.286], [3.392, 6.002, 7.696], [3.493, 7.612, 7.972], [9.065, 6.078, 15.011], [0.441, 7.893, 6.019], [5.853, 1.203, 6.504], [0.282, 7.858, 7.661], [1.754, 5.787, 7.762], [6.083, 5.442, 6.961], [8.019, 6.288, 10.501], [5.291, 0.152, 10.802], [0.398, 6.431, 8.471], [9.341, 2.633, 6.443], [6.392, 4.276, 10.334], [3.901, 3.095, 10.624], [2.081, 8.043, 5.747], [0.166, 2.857, 7.345], [4.703, 9.292, 6.338], [2.985, 4.271, 9.968], [6.062, 10.117, 6.849], [10.09, 9.16, 5.438], [10.32, 2.219, 14.103], [6.029, 2.026, 8.965], [4.346, 5.997, 11.909], [9.2, 10.286, 6.214], [0.872, 9.484, 9.699], [1.508, 3.755, 9.596], [0.102, 9.517, 11.117], [9.614, 5.577, 7.876], [10.047, 0.533, 11.533], [0.473, 2.835, 15.445], [9.739, 2.503, 9.793], [6.267, 6.156, 8.404], [3.883, 5.758, 15.653], [4.55, 5.86, 6.495], [3.997, 0.695, 13.156], [10.116, 6.56, 5.508], [7.469, 5.895, 6.188], [5.995, 3.833, 6.965], [8.076, 2.392, 7.423], [6.337, 0.551, 9.627], [4.147, 6.879, 13.23], [9.087, 5.544, 6.299], [8.967, 1.646, 10.925], [3.85, 4.76, 8.666], [9.288, 8.555, 10.98], [1.004, 9.165, 12.374], [5.412, 6.657, 10.864], [9.403, 6.95, 11.018], [6.465, 2.39, 7.447], [5.903, 2.247, 12.122], [0.169, 6.512, 10.063], [9.739, 7.237, 14.07], [6.982, 10.417, 16.135], [8.041, 0.474, 20.31], [4.747, 0.446, 22.552], [8.239, 1.707, 24.131], [3.43, 6.555, 19.68], [2.628, 8.358, 19.357], [6.611, 1.843, 16.948], [6.485, 2.858, 24.56], [3.786, 1.623, 19.588], [4.849, 3.363, 19.908], [9.985, 4.293, 23.029], [9.986, 9.608, 20.918], [4.746, 5.695, 22.547], [9.992, 0.417, 24.505], [1.236, 0.451, 22.548], [4.741, 6.955, 24.128], [5.675, 6.506, 18.008], [0.684, 4.422, 15.437], [9.994, 8.108, 24.558], [8.242, 8.423, 22.745], [4.744, 8.422, 22.74], [6.569, 9.54, 20.91], [8.561, 5.119, 17.369], [4.74, 1.708, 24.131], [9.738, 1.574, 20.329], [3.844, 5.978, 17.627], [2.586, 9.766, 15.309], [0.958, 0.512, 20.425], [8.777, 8.505, 14.235], [1.236, 1.708, 24.13], [0.977, 9.605, 18.729], [1.236, 3.175, 22.739], [1.238, 6.958, 24.125], [2.554, 7.688, 17.423], [0.905, 5.062, 18.391], [1.442, 5.304, 20.328], [6.496, 0.417, 24.503], [4.739, 3.169, 22.736], [2.988, 5.666, 24.491], [9.992, 9.545, 23.032], [8.235, 5.701, 22.548], [2.987, 4.288, 23.026], [8.236, 3.174, 22.741], [1.23, 5.698, 22.545], [10.335, 10.25, 16.147], [3.051, 4.168, 20.897], [6.302, 4.492, 20.796], [9.963, 0.83, 17.803], [6.068, 3.282, 18.291], [2.989, 8.105, 24.556], [6.285, 1.572, 20.374], [4.784, 0.127, 20.442], [10.236, 4.458, 20.881], [6.49, 5.666, 24.504], [8.674, 9.757, 18.728], [6.489, 8.107, 24.562], [10.327, 5.593, 16.802], [6.495, 9.541, 23.034], [8.247, 0.45, 22.55], [1.198, 8.731, 16.261], [9.754, 8.13, 19.369], [6.488, 4.292, 23.031], [4.698, 1.275, 16.647], [9.987, 2.859, 24.558], [2.989, 0.416, 24.499], [8.241, 6.955, 24.132], [2.988, 2.857, 24.556], [4.554, 9.067, 19.208], [0.97, 7.3, 20.126], [1.241, 8.425, 22.734], [9.986, 5.667, 24.501], [2.992, 9.541, 23.031], [1.162, 1.581, 18.674], [9.948, 2.475, 16.67], [3.65, 4.121, 18.302], [8.373, 4.04, 19.468], [0.68, 7.487, 14.806], [4.857, 10.153, 15.146], [7.85, 4.25, 13.765], [6.339, 10.413, 13.321], [8.118, 1.613, 18.366], [2.94, 2.219, 17.528], [7.266, 2.56, 15.245], [7.417, 7.482, 16.51], [8.482, 0.4, 14.238], [6.34, 5.93, 14.633], [5.946, 7.026, 20.393], [8.234, 6.934, 19.569], [10.106, 7.591, 17.368], [2.785, 9.852, 20.882], [1.702, 0.624, 13.502], [8.484, 2.52, 12.152]]}, "structure_after_r2SCAN": {"cell_angstrom": [10.5, 10.5, 30.0], "elements": "O O Si O O O O Si Si O O Si O O O Si O O Si Si Si O O Si O O O Si O O Si Si O O O O O Si Si O O O Si Si O O Si O O Si O O O O O O O O O Si O Si Si O O O O Si Si O O Si O Hf O Hf O Hf Hf O O Hf Hf O O O O Hf O O O O O O O Hf O Hf O Hf O Hf O O Hf O O Hf O O O Hf O Hf O O O O O Hf O O O Hf O O O O Hf Hf O Hf Hf Hf O O O Hf O O O O O Hf O O O Ac O Eu Ac O O Eu O Ac Ac O Ac O O O Ac O", "tags": "01110100010100111001001000001100110001001010111011101010000110101111011111221112112122221122211211111212211122222222111112111212122112122221122211111111111111111111", "positions_angstrom": [[2.293, 9.936, 7.414], [7.823, 0.667, 10.222], [4.908, 6.465, 14.701], [3.006, 5.516, 11.049], [10.026, 10.475, 7.619], [9.72, 6.478, 12.552], [7.614, 9.796, 6.31], [3.198, 8.731, 6.82], [0.568, 2.601, 8.887], [2.017, 2.25, 15.384], [9.346, 1.275, 5.522], [5.324, 0.65, 12.29], [1.461, 1.271, 8.895], [9.196, 4.045, 5.654], [5.016, 4.573, 12.434], [6.536, 5.842, 9.982], [5.17, 7.88, 15.477], [6.15, 9.936, 8.466], [1.002, 10.329, 8.314], [5.324, 3.45, 11.296], [3.392, 6.002, 7.696], [3.493, 7.612, 7.972], [9.089, 6.218, 15.038], [0.441, 7.893, 6.019], [5.853, 1.203, 6.504], [0.282, 7.858, 7.661], [1.754, 5.787, 7.762], [6.083, 5.442, 6.961], [8.027, 6.227, 10.496], [5.259, 0.122, 10.756], [0.398, 6.431, 8.471], [9.341, 2.633, 6.443], [6.369, 4.245, 10.318], [3.892, 3.078, 10.602], [2.081, 8.043, 5.747], [0.166, 2.857, 7.345], [4.703, 9.292, 6.338], [2.984, 4.267, 9.972], [6.062, 10.117, 6.849], [10.09, 9.16, 5.438], [10.269, 2.086, 14.092], [6.029, 2.026, 8.965], [4.339, 5.976, 11.909], [9.2, 10.286, 6.214], [0.877, 9.456, 9.669], [1.509, 3.754, 9.578], [0.07, 9.462, 11.072], [9.614, 5.577, 7.876], [10.046, 0.489, 11.469], [0.5, 2.812, 15.337], [9.738, 2.495, 9.785], [6.267, 6.156, 8.404], [3.911, 5.55, 15.596], [4.55, 5.86, 6.495], [3.943, 0.608, 13.095], [10.116, 6.56, 5.508], [7.469, 5.895, 6.188], [5.995, 3.833, 6.965], [8.076, 2.392, 7.423], [6.328, 0.548, 9.626], [4.184, 6.841, 13.246], [9.087, 5.544, 6.299], [8.961, 1.623, 10.908], [3.85, 4.76, 8.666], [9.253, 8.511, 10.878], [0.95, 9.044, 12.315], [5.408, 6.632, 10.856], [9.4, 6.911, 11.008], [6.465, 2.39, 7.447], [5.862, 2.19, 12.106], [0.175, 6.477, 10.056], [9.812, 7.281, 14.026], [6.986, 10.257, 16.14], [8.126, 0.328, 20.198], [4.847, 0.305, 22.427], [8.339, 1.567, 24.006], [3.501, 6.44, 19.611], [2.704, 8.216, 19.26], [6.643, 1.685, 16.927], [6.585, 2.718, 24.434], [3.863, 1.514, 19.56], [4.926, 3.233, 19.823], [10.085, 4.152, 22.903], [10.107, 9.457, 20.825], [4.846, 5.555, 22.421], [10.092, 0.276, 24.38], [1.336, 0.31, 22.422], [4.841, 6.814, 24.003], [5.731, 6.365, 17.944], [0.425, 4.408, 15.122], [10.095, 7.968, 24.433], [8.342, 8.283, 22.619], [4.844, 8.282, 22.614], [6.66, 9.401, 20.805], [8.698, 5.002, 17.258], [4.84, 1.567, 24.006], [9.851, 1.377, 20.149], [3.908, 5.878, 17.551], [2.586, 9.766, 15.39], [1.086, 0.347, 20.327], [8.85, 8.547, 14.092], [1.337, 1.568, 24.004], [1.066, 9.46, 18.624], [1.336, 3.034, 22.613], [1.338, 6.818, 23.999], [2.619, 7.569, 17.347], [1.124, 4.97, 18.194], [1.542, 5.172, 20.177], [6.596, 0.277, 24.377], [4.839, 3.029, 22.611], [3.088, 5.525, 24.365], [10.092, 9.404, 22.906], [8.335, 5.56, 22.422], [3.088, 4.148, 22.9], [8.336, 3.033, 22.615], [1.331, 5.558, 22.419], [10.386, 10.217, 16.115], [3.126, 4.044, 20.805], [6.384, 4.335, 20.725], [10.054, 0.777, 17.775], [6.141, 3.14, 18.238], [3.089, 7.965, 24.431], [6.388, 1.409, 20.253], [4.873, -0.002, 20.32], [10.366, 4.306, 20.754], [6.59, 5.525, 24.379], [8.77, 9.631, 18.643], [6.589, 7.967, 24.436], [10.412, 5.55, 16.693], [6.595, 9.4, 22.908], [8.347, 0.31, 22.424], [1.226, 8.694, 16.307], [9.826, 8.003, 19.3], [6.588, 4.152, 22.905], [4.734, 1.156, 16.632], [10.087, 2.719, 24.433], [3.089, 0.276, 24.373], [8.341, 6.815, 24.007], [3.088, 2.716, 24.431], [4.612, 8.965, 19.081], [1.04, 7.149, 20.002], [1.341, 8.284, 22.609], [10.086, 5.526, 24.375], [3.092, 9.4, 22.906], [1.316, 1.407, 18.624], [10.207, 2.463, 16.726], [3.777, 4.046, 18.266], [8.432, 3.916, 19.354], [0.746, 7.5, 14.791], [4.846, 10.015, 15.108], [8.099, 4.217, 13.908], [6.301, 10.318, 13.244], [8.2, 1.496, 18.266], [2.969, 2.193, 17.386], [7.339, 2.437, 15.283], [7.451, 7.498, 16.511], [8.439, 0.368, 14.182], [6.394, 5.833, 14.605], [6.006, 6.887, 20.332], [8.304, 6.824, 19.46], [10.175, 7.504, 17.327], [2.884, 9.69, 20.788], [1.659, 0.502, 13.503], [8.462, 2.476, 12.139]]}, "run_times": ["melt and quench of 2 cells with the learned potential PET-MAD, 64 runs (164 atoms): 3,180 to 7,196 s each on 4 vCPUs (AMD EPYC).", "r²SCAN relaxation in VASP, 128 runs (164 atoms): 1,221 to 12,076 s each on 16 vCPUs (AMD EPYC, Intel Xeon).", "HSE06 single point in VASP, 4 runs (164 atoms): 1,514 to 2,201 s each on 16 vCPUs (AMD EPYC)."]}